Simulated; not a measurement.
{"formula": "Ba8Ag2Au3", "space_group": "Cmmm", "property": "orbital make-up of the electronic states", "method": {"name": "r²SCAN, with Löwdin's projections of the states", "program": "our DFT code", "known_error": "In our tests on 61 crystals, our DFT code and VASP agreed within 0.05 eV on a centre and 1 point on a share nine times in ten, but another choice of orbitals often changes a share by 10 to 60% of itself, and typically moves a centre by 0.1 eV, or by 0.3 for an early metal's d and 0.7 for a metal's p."}, "notes": ["Our DFT code projects the states on free atoms' orbitals, made orthogonal by Löwdin's method, and our own script averages over energy, so counts and shares are approximate.", "A shell's centre is the mean energy of the middle 80% of its filled states, over all its element's atoms, and its marks are the means around their 10% and 90% points. Its count includes its share of the bonds, so a formally empty shell has one too.", "Energies are from the Fermi level, and states are counted down to −12 eV, or −17 for Ba 5p. A shell may have gaps between its marks, so its centre is a mean and needn't be a level. Weight in a distant band can pull a mark far out, and the centre too.", "Densities of states are of both spins, and are converged to about 5%, except beside narrow peaks and in dips. Those at the Fermi level are averaged over about 0.1 eV, so beside a steep edge they take in its tail.", "The rest of the states lies in shells that aren't named, such as most elements' outer s, or in no orbital, as between the atoms. Most metals' empty p shells aren't projected on, so their neighbours' counts and shares take in part of that weight.", "The empty d shell of Ba is projected on for the shares, and not for the counts.", "The d shell of Ba is wide enough to take in part of the neighbours' states, so its weight at the Fermi level can be too high.", "These states are calculated without spin–orbit coupling, which would split Au 5d and Ba 5p."], "values": {"filled_shells": {"Ba 5p": {"electrons_per_atom": 6.0, "centre_eV": -14.61, "lower_mark_eV": -14.9, "upper_mark_eV": -14.3}, "Ag 4d": {"electrons_per_atom": 9.9, "centre_eV": -5.06, "lower_mark_eV": -5.1, "upper_mark_eV": -5.0}, "Au 5d": {"electrons_per_atom": 9.8, "centre_eV": -4.65, "lower_mark_eV": -4.8, "upper_mark_eV": -4.4}}, "states_at_the_fermi_level_per_eV_per_atom": 0.87, "mean_states_per_eV_per_atom_in_ranges_from_the_fermi_level": {"−1.5 to 0 eV": 0.56, "−0.3 to 0 eV": 0.75, "0 to 0.3 eV": 1.03, "0 to 1.5 eV": 1.21}, "shares_at_the_fermi_level_percent": {"Ba 5d": 71, "Au 5d": 1, "the rest": 27}, "states_at_the_fermi_level_per_eV_per_atom_of_its_element": {"Ba 5d": 1.0, "Ag 4d": 0.026, "Au 5d": 0.045}}, "structure": {"cell": {"a": 11.436, "b": 16.188, "c": 5.652}, "sites": [["Ba", "4i", 0, 0.1213, 0], ["Ba", "4i", 0, 0.3827, 0], ["Ba", "8q", 0.2436, 0.3804, 0.5], ["Ag", "4j", 0, 0.2462, 0.5], ["Au", "2c", 0.5, 0, 0.5], ["Au", "4g", 0.2423, 0, 0]], "relaxed_in": "r²SCAN", "starting_structure": "a calculated one from the Alexandria database"}, "ground_state": {"method": "r²SCAN", "program": "our DFT code", "energy_above_hull_meV_per_atom": 40, "magnetic_order": "none"}, "notes_on_the_results": {"notes": ["Within 1.5 eV of the Fermi level the density of states, per eV and atom and averaged over about 0.1 eV, is highest (1.46) at +1.05 eV. Unaveraged, it is under 0.002, as in a gap or a very light band, from about −2.58 to −1.38 eV."]}, "run_times": {"this_property": ["Our DFT code, r²SCAN single point with density of states, 2 runs (13 atoms, 112 k-points, 588-point k-mesh for the density of states): 54 to 78 s each on 16 vCPUs.", "Of these, the runs added for the analysis of the shells (methods run: r²SCAN) used 21 vCPU-minutes.", "Of these, the runs added for the analysis of the Fermi level (methods run: r²SCAN) used 14 vCPU-minutes.", "A calculation may also rest on runs that weren't added for it."]}}